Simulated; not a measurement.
{"material": "amorphous Zr₇₆Ni₂₄", "nominal_atomic_percent": {"Ni": 24.0, "Zr": 76.0}, "how_its_cells_were_made": "The learned potential PET-MAD-S 1.6 cooled 6 melts of about 100 atoms (starting temperature 1800 to 2100 K) at 14 to 16 K/ps, with its pressure corrected to DFT's, to 45% of their starting temperature, and then to 300 K in a few ps. VASP, in r²SCAN at one k-point, without spin, then relaxed each glass's atoms and volume at 0 K. So fast a quench leaves more disorder than a real glass has, and the composition may really crystallise or unmix.", "cell": "Number 4 of 6. One cell's values scatter about the glass's.", "atoms_in_the_cell": {"Ni": 24, "Zr": 76}, "structure": {"method": "A learned potential's quench, relaxed in r²SCAN by VASP.", "cubic_cell_side_angstrom": 12.604, "positions_angstrom": {"Ni": [[1.52, 3.77, 10.12], [0.85, 1.41, 3.7], [11.28, 5.31, 0.14], [7.2, 3.26, 4.94], [8.13, 6.29, 1.98], [5.06, 9.64, 6.71], [3.27, 2.1, 4.06], [7.64, 6.5, 7.35], [6.31, 0.96, 8.55], [4.33, 5.83, 3.49], [10.3, 10.1, 7.32], [10.84, 10.38, 10.91], [5.29, 9.04, 1.32], [9.62, 2.11, 10.11], [10.62, 9.83, 2.95], [4.55, 4.79, 8.62], [8.46, 7.07, 9.7], [3.7, 6.23, 12.12], [3.85, 4.49, 1.18], [5.16, 11.19, 2.48], [8.41, 11.7, 2.66], [0.04, 7.26, 0.75], [1.16, 3.89, 5.12], [2.97, 12.38, 9.65]], "Zr": [[3.52, 12.28, 4.19], [2.76, 7.04, 1.68], [3.12, 6.55, 9.73], [8.91, 3.9, 2.69], [0.65, 11.25, 10.71], [3.96, 11.88, 7.3], [10.72, 12.16, 8.94], [8.87, 1.55, 0.4], [2.19, 6.36, 4.71], [8.74, 9.63, 9.51], [5.27, 1.03, 11.37], [4.06, 2.21, 8.63], [7.68, 9.14, 2.64], [5.76, 11.08, 9.82], [9.48, 10.8, 4.92], [7.05, 2.98, 10.17], [8.76, 1.3, 4.65], [1.77, 1.56, 6.24], [1.22, 5.08, 12.38], [1.5, 8.38, 11.6], [12.4, 10.2, 0.99], [1.14, 0.2, 1.46], [3.36, 11.38, 12.0], [3.94, 1.29, 1.44], [4.63, 6.85, 6.58], [6.53, 3.28, 0.55], [7.73, 8.32, 12.12], [10.83, 0.15, 2.55], [0.87, 1.22, 9.04], [11.91, 5.44, 2.84], [6.84, 5.98, 4.42], [6.3, 11.16, 4.78], [0.21, 8.21, 3.14], [1.89, 4.38, 7.72], [6.47, 11.27, 0.3], [10.01, 7.42, 7.58], [2.8, 10.11, 2.16], [11.43, 0.5, 12.01], [12.29, 8.92, 9.03], [11.54, 3.36, 10.91], [6.32, 5.88, 10.4], [8.86, 5.09, 12.18], [0.85, 11.16, 7.33], [9.48, 10.8, 0.4], [9.32, 4.67, 9.0], [11.51, 2.88, 4.44], [12.42, 5.82, 9.41], [8.78, 1.88, 7.64], [1.65, 7.55, 7.36], [6.56, 4.17, 7.33], [10.71, 7.65, 11.18], [3.99, 3.96, 5.72], [3.03, 9.62, 9.09], [11.38, 0.37, 6.16], [4.68, 8.57, 11.56], [0.52, 11.4, 4.13], [10.13, 7.68, 1.42], [8.26, 12.49, 10.53], [12.04, 9.03, 5.75], [5.71, 1.36, 5.92], [7.43, 8.69, 5.98], [1.97, 3.69, 2.64], [4.04, 3.82, 11.31], [6.7, 0.89, 2.6], [4.94, 8.41, 3.84], [9.31, 4.58, 5.84], [12.11, 5.72, 6.09], [1.88, 1.72, 11.77], [5.99, 8.29, 8.71], [5.82, 6.38, 1.14], [2.66, 9.49, 5.33], [9.8, 7.27, 4.36], [11.71, 2.89, 1.31], [7.8, 11.63, 7.47], [11.61, 3.14, 7.63], [5.37, 3.55, 3.14]]}}, "density": {"method": "The volume that VASP's r²SCAN gave after the learned potential's quench.", "known_error": "Against 31 measured amorphous metals it was 3% high on average, and its root-mean-square error in a change was 9%.", "g_per_cm3": 6.92}, "resistivity": {"method": "Calculated by the Kubo–Greenwood formula, in r²SCAN without spin, by our plane-wave PAW DFT code, at 500 eV on a shifted 3×3×3 mesh. The formula's delta function is broadened to a half-width of 0.1 eV at 1/e of its height. The conductivity is averaged over the axes. The structure is VASP's relaxed one, with no thermal motion, so the temperature enters only by the Fermi function. Spin–orbit coupling, localisation beyond the cell, and a real sample's impurities, voids and surfaces are left out.", "known_error": "It narrowly missed our bar on 93 measured amorphous metals with under 40% of Mn, Fe and Co. It was about 10% low on average, and the root-mean-square error of the logarithm was 26% (32% among films), against 53% for one constant. By a split made afterwards, the 71 that are based on transition metals give 21% against 28%, with 83% of clearly different pairs in the right order, where our bar is 85%. All ten that measure over 300 µΩ cm came out at 0.4 to 0.7 of that. Only one of the 93 held nitrogen, and none was a boride or phosphide of an early transition metal.", "at_300_k_microohm_cm": 152.0, "at_other_broadenings_microohm_cm": {"0.05 eV": 156.0, "0.2 eV": 147.0, "0.4 eV": 145.0}, "notes_on_the_results": {"cautions": ["Among the checked alloys that were calculated at 100 to 200 µΩ cm, one constant did as well as this method (22%), so a small difference from another such alloy may not be real."]}}, "density_of_states": {"method": "Our sums over the same levels, in r²SCAN without spin, by our plane-wave PAW DFT code, each broadened by exp(−x²/s²) with s = 0.15 eV, and counting both spins.", "known_error": "It wasn't checked against measurements. A measured Sommerfeld coefficient is larger than the bare one, by the electrons' coupling to vibrations and spins.", "at_the_fermi_level_per_ev_and_atom": 1.1}, "run_times": ["r²SCAN ground state and Kubo–Greenwood sums in our DFT code (100 atoms): 417 s on 16 vCPUs (AMD EPYC)."]}